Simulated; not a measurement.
{"formula": "KAgO", "space_group": "I4/mmm", "property": "phonon spectrum", "method": {"name": "harmonic phonons by finite displacements in r²SCAN", "program": "The DFT code for the forces and phonopy 4.13 for the interpolation, with our own scripts for the force constants and sums", "known_error": "In our tests of r²SCAN on insulators without moments, the highest optical frequency at Γ, without any longitudinal shift, was typically 1.3% from the measured one (91 crystals) and the entropy at 298 K 1.2% (62), with nine in ten within about 6 and 4%, but one soft polar mode was 30% too low."}, "notes": ["The force constants are from frozen waves at 4 distinct wavevectors, on a superlattice that is at least 10 Å across.", "The LO–TO splitting is from Born charges and ε∞ found by perturbation theory with r²SCAN.", "The optical frequencies at Γ are without the shift of the longitudinal modes.", "The sums over the modes are given whether or not the crystal survives to each temperature, and leave out anharmonicity and thermal expansion.", "An instability between the calculated wavevectors could be missed, as could a weak one to a uniform strain.", "The Debye temperature is that of a Debye spectrum with the same mean frequency, and can lie far from the usual one, which rests on the sound waves.", "The dispersion's lines are in the reciprocal axes of the conventional cell, and run from Γ up to the wave that doubles the primitive cell. A point with * is interpolated, which is least sure for the lowest branches, and can make a real mode imaginary. At ζ = 0 the longitudinal modes have their shift for that direction.", "Wavevectors q are in the reciprocal axes of the conventional cell. After ≡ comes the shortest equivalent one.", "The remaining notes are on the crystal's structure and ground state.", "r²SCAN puts Cu's and Ag's filled d levels too high, so such a compound's gap is typically 0.8 to 1.5 eV too narrow, and can close."], "structure": {"cell": {"a": 9.837, "c": 5.447}, "sites": [["K", "8i", 0.3213, 0, 0], ["Ag", "8h", 0.3513, 0.3513, 0], ["O", "8j", 0.2049, 0.5, 0]], "relaxed_in": "r²SCAN", "starting_structure": "a measured one from the Crystallography Open Database"}, "values": {"has_imaginary_modes": false, "highest_frequency_cm-1": 547, "optical_frequencies_at_gamma_cm-1": [47, 47, 65, 65, 77, 88, 104, 104, 114, 120, 127, 129, 129, 134, 134, 145, 147, 150, 153, 158, 158, 216, 241, 241, 267, 443, 443, 464, 467, 492, 501, 502, 502], "highest_longitudinal_frequency_at_gamma_cm-1": 547, "frequencies_at_zone_boundary_cm-1": {"q = (1/2, 1/2, 0)": [29, 37, 43, 43, 62, 62, 72, 86, 92, 103, 110, 114, 115, 117, 118, 121, 132, 142, 148, 148, 151, 152, 155, 162, 212, 239, 244, 269, 437, 457, 463, 474, 487, 503, 504, 543], "q = (1/2, 0, 1/2)": [38, 51, 59, 67, 68, 69, 81, 85, 97, 104, 112, 113, 119, 124, 124, 131, 131, 133, 136, 137, 168, 170, 170, 174, 220, 252, 260, 284, 443, 451, 458, 473, 477, 506, 510, 518], "q = (0, 0, 1) ≡ (1, 0, 0)": [49, 49, 52, 54, 54, 66, 68, 82, 83, 103, 103, 117, 124, 125, 131, 131, 133, 134, 134, 138, 147, 147, 147, 168, 209, 241, 241, 272, 446, 455, 455, 473, 473, 519, 519, 541]}, "dispersion_cm-1": {"(ζ, 0, 0)": {"ζ = 0": [0, 0, 0, 47, 47, 65, 65, 77, 88, 104, 110, 113, 120, 127, 129, 129, 133, 133, 145, 147, 150, 153, 158, 174, 216, 241, 241, 267, 443, 444, 464, 467, 492, 501, 502, 547], "ζ = 1/2*": [26, 39, 50, 50, 54, 66, 68, 85, 86, 99, 110, 110, 112, 120, 123, 127, 131, 134, 146, 149, 151, 153, 161, 162, 212, 241, 242, 269, 440, 451, 460, 473, 482, 508, 509, 545], "ζ = 1": [49, 49, 52, 54, 54, 66, 68, 82, 83, 103, 103, 117, 124, 125, 131, 131, 133, 134, 134, 138, 147, 147, 147, 168, 209, 241, 241, 272, 446, 455, 455, 473, 473, 519, 519, 541]}, "(ζ, ζ, 0)": {"ζ = 0": [0, 0, 0, 47, 47, 65, 65, 77, 88, 104, 110, 113, 120, 127, 129, 129, 133, 133, 145, 147, 150, 153, 158, 174, 216, 241, 241, 267, 443, 444, 464, 467, 492, 501, 502, 547], "ζ = 1/4*": [17, 22, 44, 45, 53, 60, 68, 84, 87, 109, 110, 113, 116, 117, 121, 123, 131, 139, 149, 149, 152, 156, 157, 165, 214, 240, 243, 268, 439, 448, 467, 471, 488, 501, 504, 545], "ζ = 1/2": [29, 37, 43, 43, 62, 62, 72, 86, 92, 103, 110, 114, 115, 117, 118, 121, 132, 142, 148, 148, 151, 152, 155, 162, 212, 239, 244, 269, 437, 457, 463, 474, 487, 503, 504, 543]}, "(0, 0, ζ)": {"ζ = 0": [0, 0, 0, 47, 47, 65, 65, 77, 88, 104, 104, 113, 120, 129, 129, 133, 133, 141, 145, 147, 150, 153, 158, 158, 216, 241, 241, 306, 443, 443, 464, 467, 492, 501, 502, 502], "ζ = 1/2*": [37, 37, 64, 66, 69, 69, 78, 86, 103, 106, 106, 115, 123, 123, 127, 127, 130, 134, 134, 137, 164, 171, 171, 177, 223, 252, 252, 291, 448, 448, 457, 471, 482, 507, 507, 516], "ζ = 1": [49, 49, 52, 54, 54, 66, 68, 82, 83, 103, 103, 117, 124, 125, 131, 131, 133, 134, 134, 138, 147, 147, 147, 168, 209, 241, 241, 272, 446, 455, 455, 473, 473, 519, 519, 541]}}, "density_of_states": {"bin_width_cm-1": 40, "percent_of_modes": [2, 17, 17, 24, 7, 3, 7, 1, 0, 0, 0, 12, 7, 2]}, "mean_frequency_cm-1": 206, "mean_frequency_by_element_cm-1": {"K": 134, "Ag": 114, "O": 371}, "debye_temperature_of_the_mean_frequency_K": 396, "widest_gap_cm-1": 131, "branch_groups": [{"branches": 24, "range_cm-1": [0, 180], "kinetic_energy_percent": {"K": 48, "Ag": 46}}, {"branches": 1, "range_cm-1": [209, 224], "kinetic_energy_percent": {"O": 80, "K": 19}}, {"branches": 2, "range_cm-1": [239, 260], "kinetic_energy_percent": {"O": 89}}, {"branches": 1, "range_cm-1": [267, 306], "kinetic_energy_percent": {"O": 92}}, {"branches": 5, "range_cm-1": [437, 492], "kinetic_energy_percent": {"O": 95}}, {"branches": 3, "range_cm-1": [501, 547], "kinetic_energy_percent": {"O": 81, "Ag": 18}}], "zero_point_energy_meV_per_atom": 38.4, "vibrational_free_energy_meV_per_atom": {"50 K": 38, "100 K": 33, "200 K": 13, "298 K": -17, "600 K": -150, "1000 K": -385}, "vibrational_entropy_J_per_K_mol_atoms": {"50 K": 4.8, "100 K": 12.9, "200 K": 25.1, "298 K": 33.5, "600 K": 49.9, "1000 K": 62.4}, "isochoric_heat_capacity_J_per_K_mol_atoms": {"50 K": 8.3, "100 K": 14.8, "200 K": 20.1, "298 K": 22.3, "600 K": 24.2, "1000 K": 24.7}, "isochoric_specific_heat_at_298_K_J_per_g_K": 0.41, "mean_on_site_force_constant_N_per_m": {"K": 45, "Ag": 156, "O": 149}, "rms_displacement_along_one_axis_at_298_K_Å": {"K": 0.132, "Ag": 0.125, "O": 0.125}, "rms_displacement_along_one_axis_at_0_K_Å": {"K": 0.06, "Ag": 0.045, "O": 0.064}, "rms_displacement_by_axis_at_298_K_Å": {"K": {"c": 0.126, "perpendicular to c": 0.134}, "Ag": {"c": 0.137, "perpendicular to c": 0.119}, "O": {"c": 0.14, "perpendicular to c": 0.117}}}, "ground_state": {"method": "r²SCAN", "program": "dft", "energy_above_hull_meV_per_atom": 0, "magnetic_order": "none"}, "notes_on_the_results": {"notes": ["The zone's boundary is listed only where a wave doubles the cell. The softest mode there has 58% of its kinetic energy on Ag, 28% on K and 14% on O, and moves the atoms mostly along c. Ag moves furthest."]}, "run_times": {"this_property": ["r²SCAN single point, 26 runs: from 12 s (12 atoms, 128 k-points) to 66 s (24 atoms, 64 k-points) on 16 vCPUs, summing to 12 min.", "r²SCAN DFPT permittivity and Born charges with their ground state (12 atoms, 81 k-points, further k-points of its own for the field's response): 11 s on 16 vCPUs (AMD EPYC).", "phonopy, phonon spectrum and thermal properties from given force constants (12 atoms): 2 s on 4 vCPUs (AMD EPYC).", "phonopy, phonon density of states from given force constants (12 atoms): 2 s on 4 vCPUs (AMD EPYC).", "phonopy, phonon dispersion from given force constants (12 atoms): 2 s on 4 vCPUs (AMD EPYC).", "Together these used 3.2 vCPU-hours."]}}